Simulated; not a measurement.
{"formula": "Zr2Ni2Zn", "space_group": "P4/mbm", "property": "optical response and colour of a metal", "method": {"name": "r²SCAN", "program": "dft", "known_error": "In our tests on 21 metals, its reflectance near 633 nm missed the measured one by 4 percentage points in the median, but by 19 to 28 in copper, TiN and AuAl₂, and in an earlier test by 38 in VN."}, "notes": ["The spectrum is that of independent particles, without local fields or spin–orbit coupling. The free electrons' damping isn't calculated, but taken as 0.1 eV. The transitions between bands are smeared by 0.1 eV, and their lifetimes, which would smooth peaks and dips, are left out.", "A reflectance is a flat surface's at normal incidence, and the colour is that of its mirror reflection in daylight. They and ε are means over polarisations. The film is free-standing and has that mean ε, and the sunlight is AM1.5G. The sphere is far smaller than the wavelength, and a value for a range is a mean over photon energy. The dip is the lowest clear local minimum from 390 to 750 nm, and its place is only rough.", "The lowest plasmon is taken as the first energy at which ε₁ rises through zero with an ε₂ under 2, or under 5 if that zero is sharp. The strongest peak of energy loss can lie far higher. Over 8 eV ε₁ often grazes zero, so the plasmon can be many eV wide, and another zero could have counted. Its energy hasn't been tested against measurement."], "values": {"unscreened_plasma_energy_of_free_electrons_eV": 3.82, "least_unscreened_plasma_energy_over_polarisations_eV": 3.37, "polarisation_of_plasmon_and_onset": "along c", "lowest_plasmon_eV": 15.14, "interband_onset_eV": null, "reflectance_percent": {"450 nm": 50, "550 nm": 54, "633 nm": 54, "650 nm": 55}, "permittivity_at_633_nm": {"ε1": 0.12, "ε2": 20}, "dip_in_reflectance": {"wavelength_nm": 460, "reflectance_percent": 50}, "interband_ε2": {"0.5 eV": 76, "0.75 eV": 56, "1 eV": 42, "1.25 eV": 31, "1.5 eV": 25, "2 eV": 19, "3 eV": 20, "5 eV": 8.4}, "colour_CIELAB": {"L*": 78, "a*": -2, "b*": 2, "C*": 3}, "sunlight_absorbed_by_an_opaque_piece_percent": 40, "daylight_through_a_10_nm_film_percent": 22, "width_of_hyperbolic_range_eV": 0.0, "absorption_of_a_small_sphere_in_water_um2_per_um3": {"400 to 700 nm": 13, "700 to 1350 nm": 5.0}, "mean_interband_ε2_from_800_to_2500_nm": 44}, "structure": {"cell": {"a": 6.995, "c": 3.275}, "sites": [["Zr", "4g", 0.1742, 0.6742, 0], ["Ni", "4h", 0.3742, 0.8742, 0.5], ["Zn", "2b", 0, 0, 0.5]], "relaxed_in": "r²SCAN", "starting_structure": "a calculated one from the Open Quantum Materials Database"}, "ground_state": {"method": "r²SCAN", "program": "dft", "energy_above_hull_meV_per_atom": 11, "magnetic_order": "none"}, "notes_on_the_results": {"notes": ["The free electrons' plasma energy is 3.82 eV (3.4 across c and 4.6 along c). The plasmon is given for light polarised along c, where the crystal conducts best. That polarisation's ε₁ first rises through zero at 2.01 eV, but with an ε₂ of 15 that is too damped to count as a plasmon. The lowest zero that is sharp, or has little loss, is the plasmon at 15.14 eV.", "For light polarised along c, the ε₂ of the transitions between bands is already over 1 at 0.3 eV, the lowest energy that is looked at, so no onset is given. A clear window, in which it stays under 1 just above the plasmon, is looked for only where the plasmon lies under 5 eV.", "At 633 nm, by axis, ε is 1.2 + 23i across c and −2.0 + 15i along c. Depending on the polarisation, it reflects 55% across c and 52% along c, a contrast of 3 points.", "The absorption of a small sphere of it in water has no strong, clear peak between 0.5 and 5 eV, but rises to 60 μm² per μm³ by 5 eV. The sphere's plasmon needs ε₁ near −3.5 and a small ε₂.", "From 2.26 eV to 2.77 eV, ε₁ is negative for one polarisation and positive for another, and that is the widest of several such stretches. But to count as hyperbolic it has to be larger in size than ε₂ in both, and no such range is 0.05 eV wide. Within that stretch it comes nearest at 2.52 eV, where ε is −2.9 + 18i across c and 2.9 + 17i along c."]}, "run_times": {"this_property": ["r²SCAN single point with independent-particle optics (10 atoms, 400 k-points, 200-point k-mesh for the optics, 164 bands, k·p interpolation between the k-points): 93 s on 4 vCPUs (AMD EPYC)."]}}